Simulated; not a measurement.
{"formula": "RbAg2NbBr8", "space_group": "P-1", "property": "effective masses", "method": {"name": "r²SCAN+rVV10 without spin–orbit coupling or phonons, as the bare bands' conductivity masses, averaged over each edge's carriers at 300 K", "program": "The DFT code and BoltzTraP2 26.3.1"}, "notes": ["A carrier's mass is the harmonic mean over directions.", "The distance to the next band is the least at one k-point, among the states within 0.1 eV of the edge.", "Coordinates of k are in the reciprocal axes of the conventional cell.", "The remaining notes are on the crystal's structure and ground state.", "r²SCAN+rVV10 puts Cu's and Ag's filled d levels too high, so such a compound's gap is typically 1 to 2 eV too narrow, and can close."], "caution": "Some of these results are doubtful; see the notes after them.", "values": {"electron_mass_mₑ": 0.91, "electron_masses_by_direction_mₑ": {"at 21° from the normal to the bc plane": 0.56, "at 11° from [111]": 0.86, "at 23° from [01−1]": 2.8}, "electron_density_of_states_mass_mₑ": 0.88, "effective_density_of_conduction_states_at_300_K_per_cm3": 2.1e+19, "conduction_bottom_at": "zone-boundary point k = (0.5, 0, 0.5)", "distance_to_the_next_conduction_band_eV": 0.24, "hole_mass_mₑ": 1.2, "hole_masses_by_direction_mₑ": {"at 21° from [1−1−1]": 0.51, "along [11−1]": 2.8, "at 22° from [1−11]": 8.5}, "hole_density_of_states_mass_mₑ": 1.7, "effective_density_of_valence_states_at_300_K_per_cm3": 5.4e+19, "valence_top_at": "zone-boundary point k = (0.5, 0, 0.5)", "distance_to_the_next_valence_band_eV": 0.65}, "structure": {"cell": {"a": 6.522, "b": 7.063, "c": 8.836, "alpha": 70.86, "beta": 81.33, "gamma": 82.2}, "sites": [["Rb", "1a", 0, 0, 0], ["Ag", "2i", 0.4746, 0.4988, 0.8113], ["Nb", "1g", 0, 0.5, 0.5], ["Br", "2i", 0.0451, 0.513, 0.7806], ["Br", "2i", 0.1568, 0.8292, 0.3773], ["Br", "2i", 0.3539, 0.3048, 0.4865], ["Br", "2i", 0.5018, 0.8046, 0.9228]], "relaxed_in": "r²SCAN+rVV10", "starting_structure": "a calculated one from the Alexandria database"}, "ground_state": {"method": "r²SCAN+rVV10", "program": "dft", "energy_above_hull_meV_per_atom": 75, "magnetic_order": "none"}, "notes_on_the_results": {"notes": ["The gap of these bands, 0.25 eV, is well under HSE06's with spin–orbit coupling, 0.74, so their edges may be other states than the real ones, or have other shapes."], "on_the_method": {"known_error": "These bands' gap is far from HSE06's, which our tests don't cover, and a light band's mass can then be off by a factor of two or more."}}, "run_times": {"this_property": ["r²SCAN+rVV10 single point with band energies, 5 runs (12 atoms, 72 k-points): from 7 s (bands at 76 k-points) to 28 s (bands at 320 k-points) on 16 vCPUs, summing to 88 s.", "BoltzTraP2, band interpolation and Boltzmann transport (12 atoms, 4 bands, 585 irreducible k-points): 5 s on 4 vCPUs (AMD EPYC).", "Together these used 24 vCPU-minutes."]}}